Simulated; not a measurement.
{"material": "amorphous Hf₃₂Zr₂₇Sr₂₃Al₁₈ oxide", "family": "amorphous high-κ oxides", "design": {"base": "Hf", "second": "Al", "second_percent": 18, "third": "Zr", "third_percent": 27, "fourth": "Sr", "fourth_percent": 23, "nitrogen": 0}, "nominal_atomic_percent": {"Al": 6.72, "Hf": 11.94, "O": 62.69, "Sr": 8.58, "Zr": 10.07}, "method": "One cell of this glass, which learned potentials quenched from the melt and DFT then relaxed. One cell's values scatter about the glass's. Springs kept the hot anions from pairing. So fast a quench leaves more disorder than a real glass has, and the composition may really crystallise or unmix. VASP then calculated the cells in r²SCAN+rVV10 at one k-point, without spin. A cell counts as relaxed if no force is over 0.15 eV/Å. A learned potential proposes how the ions follow a strain or a field, and directions in which it slides are pinned. That can leave one cell's modulus a fifth too high. The moduli are Voigt's averages, an upper bound. Neighbours are counted within 1.32 times the cation's usual distance to its three nearest anions, and their means are over the cations. The mean bond length averages each kind of bond's median. The formation energy is from the elements' crystals and molecules, whose runs had their own cutoff and k-meshes, with no correction. The electrons' responses are plain r²SCAN's. The spectrum is of independent electrons on a finer mesh, with the empty bands raised by HSE06's shift. Tauc's line is fitted where α is 30,000 to 200,000 per cm, and no gap is given where it ends well below the cells' lowest transitions. The index is at 633 nm, from ε∞ in a finite field, with that spectrum's dispersion.", "check_against_measurements": {"summary": "Against measurements on dense films and bulk glasses of oxides and oxynitrides, this method's mean error, and its root-mean-square error in a change, were: density 1% low and 5% (45 cases); Young's modulus 18% low and 21% (29 cases); index 1% high and 3% (34 cases); dielectric constant κ 3% low and 37% (76 cases); Tauc gap 13% low and 23% (31 cases, and 1 with no value). Over amorphous materials of all sorts, they were 1% high and 2% for 50 bond lengths, and 1% high and 13% for 53 coordination numbers. No formation energy or thermal conductivity was compared.", "properties": {"density": {"bar": "met", "least_change_taken_as_resolved": "12%"}, "Young's modulus": {"bar": "missed, with an error in a change of 21% (23% among films), against a bar of 11% and 64% for predicting no change", "least_change_taken_as_resolved": "26%"}, "refractive index": {"bar": "missed, with an error in a change of 4.1% among films, against a bar of 3.5% and 19% for predicting no change", "least_change_taken_as_resolved": "7%"}, "dielectric constant κ": {"bar": "missed, with an error in a change of 37% (45% among films), against a bar of 15% and 90% for predicting no change", "least_change_taken_as_resolved": "57%"}, "Tauc gap": {"bar": "missed, with an error in a change of 23%, against a bar of 9% and 39% for predicting no change", "least_change_taken_as_resolved": "26%"}, "mean bond length": {"bar": "missed, with an error in a change of 2.7% among films, against a bar of 2% and 22% for predicting no change", "least_change_taken_as_resolved": "4%"}, "mean coordination number": {"bar": "missed, with an error in a change of 13% (15% among films), against a bar of 10% and 69% for predicting no change", "least_change_taken_as_resolved": "17%"}}}, "atoms_in_the_cell": {"Al": 8, "Hf": 12, "O": 65, "Sr": 9, "Zr": 10}, "density_g_per_cm3": 5.973, "youngs_modulus_gpa": 100.076, "mean_coordination": 5.897, "mean_bond_length_angstrom": 2.198, "formation_energy_ev_per_atom": -3.522, "bulk_modulus_gpa": 86.645, "shear_modulus_gpa": 38.27, "failures": [], "structure_from_the_learned_potential": {"cubic_cell_side_angstrom": 11.235, "positions_angstrom": {"Al": [[10.204, 10.2, 5.387], [3.016, 0.325, 3.213], [4.97, 5.869, 10.375], [6.566, 2.093, 4.931], [10.105, 5.307, 4.467], [8.852, 6.671, 1.526], [4.567, 7.544, 5.49], [4.406, 3.395, 3.293]], "Hf": [[1.308, 6.954, 6.129], [7.267, 9.408, 8.611], [10.384, 7.02, 9.435], [6.868, 2.514, 1.259], [6.136, 5.912, 7.783], [8.857, 7.277, 6.659], [1.553, 5.435, 2.843], [2.496, 9.894, 5.63], [5.874, 10.255, 5.271], [2.575, 10.523, 11.099], [8.618, 3.894, 7.099], [8.571, 0.405, 2.558]], "O": [[2.1, 8.381, 7.338], [1.822, 7.479, 1.948], [7.27, 1.842, 3.33], [2.106, 10.971, 1.764], [9.155, 10.845, 9.307], [1.982, 5.422, 6.944], [7.241, 10.509, 6.901], [4.516, 9.091, 6.459], [5.956, 8.057, 4.483], [4.429, 6.743, 8.84], [7.42, 3.084, 10.62], [3.592, 1.921, 2.876], [10.38, 5.968, 2.206], [4.88, 6.019, 6.237], [5.316, 9.63, 9.129], [0.926, 6.266, 9.759], [5.355, 1.819, 0.092], [8.966, 6.702, 4.583], [10.803, 7.116, 7.256], [7.229, 7.094, 2.315], [6.646, 6.0, 9.881], [5.49, 0.853, 5.443], [1.532, 2.408, 7.0], [10.974, 8.687, 10.473], [0.503, 9.264, 5.357], [2.607, 8.702, 10.203], [9.43, 2.529, 8.371], [3.754, 0.462, 10.063], [0.466, 6.112, 4.467], [7.872, 2.237, 6.159], [6.925, 7.755, 7.459], [7.27, 10.278, 3.702], [4.027, 10.253, 4.042], [9.075, 6.912, 11.008], [6.675, 3.944, 8.09], [7.131, 0.368, 1.102], [1.876, 5.024, 0.903], [2.449, 10.865, 7.341], [9.137, 4.059, 3.7], [1.136, 0.019, 9.916], [9.257, 8.528, 1.994], [8.955, 8.96, 5.537], [1.797, 0.21, 4.493], [10.226, 4.393, 6.054], [10.167, 4.048, 10.995], [10.02, 11.089, 3.887], [4.158, 2.332, 8.056], [7.309, 9.461, 10.677], [9.089, 2.14, 1.567], [3.232, 4.697, 3.586], [10.133, 0.135, 6.674], [5.459, 3.44, 4.723], [4.574, 4.197, 10.155], [5.541, 3.794, 2.026], [8.146, 4.899, 1.285], [9.235, 5.413, 8.618], [1.55, 2.6, 9.863], [4.109, 6.704, 0.375], [4.47, 9.999, 0.742], [6.729, 0.809, 9.083], [9.925, 10.908, 1.066], [9.076, 8.374, 8.515], [2.916, 7.735, 4.865], [0.538, 3.676, 2.966], [7.667, 5.585, 6.395]], "Sr": [[0.201, 9.867, 8.256], [10.488, 1.567, 10.585], [4.513, 8.223, 2.293], [0.513, 4.178, 8.409], [0.357, 9.446, 2.663], [3.508, 3.808, 6.236], [3.102, 2.972, 0.456], [6.961, 5.137, 3.758], [0.154, 2.034, 5.066]], "Zr": [[8.49, 0.807, 7.771], [8.334, 4.816, 10.456], [9.259, 9.454, 11.187], [2.116, 6.827, 0.084], [5.749, 11.007, 10.874], [2.397, 1.391, 8.506], [7.977, 8.353, 3.657], [5.639, 2.616, 9.335], [3.737, 8.58, 8.504], [10.055, 3.947, 1.851]]}}, "structure_relaxed_by_dft": {"cubic_cell_side_angstrom": 11.233, "positions_angstrom": {"Al": [[10.209, 10.196, 5.389], [3.019, 0.322, 3.23], [4.962, 5.903, 10.353], [6.555, 2.092, 4.931], [10.098, 5.313, 4.444], [8.84, 6.666, 1.528], [4.566, 7.539, 5.49], [4.393, 3.404, 3.293]], "Hf": [[1.304, 6.943, 6.124], [7.286, 9.426, 8.61], [10.376, 7.011, 9.426], [6.857, 2.497, 1.265], [6.139, 5.932, 7.779], [8.86, 7.279, 6.659], [1.534, 5.464, 2.824], [2.512, 9.877, 5.63], [5.877, 10.256, 5.274], [2.568, 10.524, 11.116], [8.621, 3.898, 7.092], [8.555, 0.398, 2.565]], "O": [[2.107, 8.363, 7.325], [1.803, 7.485, 1.944], [7.258, 1.84, 3.332], [2.102, 10.96, 1.789], [9.155, 10.825, 9.29], [1.976, 5.397, 6.933], [7.249, 10.513, 6.883], [4.531, 9.083, 6.452], [5.967, 8.049, 4.488], [4.437, 6.79, 8.827], [7.425, 3.078, 10.632], [3.597, 1.918, 2.881], [10.369, 5.965, 2.215], [4.886, 6.011, 6.23], [5.339, 9.646, 9.122], [0.921, 6.252, 9.738], [5.347, 1.824, 0.074], [8.955, 6.704, 4.576], [10.807, 7.121, 7.257], [7.215, 7.093, 2.301], [6.646, 6.018, 9.871], [5.477, 0.855, 5.448], [1.537, 2.365, 7.014], [10.994, 8.664, 10.488], [0.508, 9.261, 5.366], [2.6, 8.716, 10.2], [9.435, 2.532, 8.362], [3.762, 0.429, 10.06], [0.456, 6.133, 4.456], [7.862, 2.244, 6.155], [6.944, 7.764, 7.458], [7.272, 10.28, 3.712], [4.033, 10.245, 4.042], [9.072, 6.91, 11.01], [6.695, 3.958, 8.097], [7.11, 0.365, 1.113], [1.846, 5.042, 0.888], [2.519, 10.808, 7.386], [9.109, 4.061, 3.699], [1.137, 0.02, 9.912], [9.246, 8.519, 1.999], [8.963, 8.958, 5.535], [1.81, 0.21, 4.521], [10.227, 4.407, 6.038], [10.156, 4.039, 10.99], [10.014, 11.079, 3.888], [4.167, 2.325, 8.076], [7.316, 9.464, 10.672], [9.069, 2.134, 1.568], [3.22, 4.711, 3.56], [10.14, 0.134, 6.676], [5.452, 3.444, 4.72], [4.59, 4.222, 10.136], [5.532, 3.794, 2.023], [8.139, 4.905, 1.279], [9.234, 5.409, 8.617], [1.576, 2.594, 9.876], [4.091, 6.707, 0.364], [4.458, 9.984, 0.741], [6.751, 0.807, 9.077], [9.903, 10.901, 1.069], [9.089, 8.371, 8.517], [2.913, 7.737, 4.867], [0.518, 3.692, 2.967], [7.674, 5.589, 6.398]], "Sr": [[0.211, 9.851, 8.261], [10.468, 1.555, 10.583], [4.538, 8.19, 2.277], [0.517, 4.159, 8.414], [0.361, 9.438, 2.673], [3.521, 3.792, 6.258], [3.108, 3.013, 0.458], [6.934, 5.146, 3.761], [0.143, 2.032, 5.072]], "Zr": [[8.488, 0.813, 7.757], [8.322, 4.82, 10.453], [9.266, 9.427, 11.19], [2.09, 6.848, 0.06], [5.738, 11.001, 10.868], [2.417, 1.363, 8.519], [7.972, 8.345, 3.662], [5.66, 2.629, 9.339], [3.728, 8.643, 8.495], [10.037, 3.938, 1.85]]}}, "run_times": ["melt and quench on the learned potential PET-MAD-S 1.6 (with VASP's single points, to correct its pressure), 6 runs (97 to 104 atoms): 5,423 to 7,720 s each on 4 vCPUs (AMD EPYC, Intel Xeon).", "r²SCAN+rVV10 relaxation in VASP, 6 runs (97 to 104 atoms): 352 to 1,618 s each on 16 vCPUs (AMD EPYC).", "r²SCAN response to a field in VASP, 4 runs (97 to 102 atoms): 1,129 to 2,514 s each on 16 vCPUs (AMD EPYC, Intel Xeon).", "r²SCAN+rVV10 force constants in VASP, 4 runs (97 to 102 atoms): 730 to 1,817 s each on 16 vCPUs (AMD EPYC).", "r²SCAN+rVV10 elastic constants in VASP, 6 runs (97 to 104 atoms): 790 to 2,531 s each on 16 vCPUs (AMD EPYC, Intel Xeon).", "HSE06 levels in VASP, 4 runs (97 to 102 atoms): 280 to 547 s each on 16 vCPUs (AMD EPYC, Intel Xeon).", "r²SCAN optical spectrum in VASP, 4 runs (97 to 102 atoms): 620 to 1,124 s each on 16 vCPUs (AMD EPYC, Intel Xeon)."]}